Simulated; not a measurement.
{"film": "amorphous InGaZnO₄ (cooled at 3 K/ps)", "defect": "two H in an oxygen vacancy", "method": "Plane-wave PAW DFT in VASP 6.6.1, with the potentials In_d, Ga_d_GW, Zn, O and H, at 450 eV, in a periodic amorphous cell of about 72 metal atoms, made self-consistent at the one k-point (¼, ¼, ¼). Each run begins with a rough one in PBEsol, which in a charged cell gives a BRMIX warning, as it starts from neutral atoms. Every run is a single point at a structure that r²SCAN relaxed in our DFT code, in a cell that a learned potential had quenched. A defect's structure is a minimum from a search about one site. It needn't be the lowest there, nor its charge the stable one. The cell has one defect for about 100 O, and a uniform background cancels any charge. Its O are matched to the perfect film's by the least movement, which also names any vacant site, and a distance from the defect is from the nearest of that site and its H. r²SCAN and LAK are meta-GGAs, and HSE06 is a screened hybrid. A quadrupole coupling, as NMR sees it, is C_Q = eQV_zz/h, where V_zz is the largest principal value in size of the electric field gradient at the nucleus, with the atoms at rest and no spin. η is that tensor's asymmetry, from 0 to 1, and near 1 the sign of C_Q means little. Q is 2.85783 for ²H, −25.58 for ¹⁷O, 772 for ¹¹⁵In, 107 for ⁷¹Ga and 122 for ⁶⁷Zn, in mb (Pyykkö, Mol. Phys. 116, 1328, 2018), the last good to 8%. The cores are frozen, so their polarisation is left out. The atoms described are any H, any hydroxyl's O, the nearest metal to any H on metal and, where electrons are trapped, the nearby metal or pair of metals whose spheres gain most s electrons in r²SCAN. Beside an H, those must also match the metals that hold the electrons in our DFT code. If that leaves no O or no metal, the most changed one is added, which is that within 4 Å whose 1s level the defect moves most, up or down. In, Ga and Zn count as bonded to O within 2.65, 2.35 and 2.5 Å, and to H within 2.45, 2.2 and 2.25, and H to O within 1.3.", "film's_making": "The film is modelled by 8 cubic, periodic and stoichiometric cells of 168 atoms, with no surface and no hydrogen of their own. A learned potential cooled each from a melt, at 3 K/ps from 1,900 to 700 K, at no pressure. r²SCAN relaxed the cells to zero pressure, though a cube keeps a shear stress of about 1 GPa, and aged them: it put a vacancy (neutral, and +2) or a proton at each O, or a hydride beside each metal atom, relaxed, undid that and relaxed again, and kept any form that was over 0.04 eV lower with no O–O or metal–metal bond. A wider search can still find lower ones. A sputtered or ALD film isn't made so, and its structure may differ.", "known_errors": "Against PySCF's r²SCAN with all electrons in 11 small molecules, the gradients at In, Ga and Zn were on average 10 to 12% too small with the usual potentials, and 2 to 4% with semicore ones, which free the next s and p shells. With either they were about 4% too small at O, and 3% too large at H. In four cells of amorphous InGaZnO₄, semicore potentials raised In's by 10%, Ga's by 9% and Zn's by 4%. No value here is corrected for that. In five defects' cells with the usual potentials, a cutoff of 600 eV or four k-points moved an element's in r²SCAN by under 1% on average. No larger cell was tried, and no second code has repeated a film.", "lab_check": "Against seven measured couplings of Zn, Ga and O in crystalline oxides and hydroxides, r²SCAN's median miss was 20%, which misses our bar of 15%, LAK's 20% and HSE06's 18%. r²SCAN's were 20 to 26% too small at three Ga, 43% at the one Zn, and up to 17% too large at three O. With semicore potentials, which we tried afterwards, its median miss was 18%. We found none at In or H, or in a film.", "series": "Quadrupole couplings: pairs of H in oxygen vacancies in amorphous InGaZnO₄ (cooled at 3 K/ps)", "cell": {"name": "cell 2, site 92", "atoms_with_no_defect": "In24 Ga24 Zn24 O96", "side_Å": 12.95, "film's_density_g/cm³": 5.88}, "charge": "0", "hydrogen_is": "two H on metals", "metals_about_the_vacant_site_in_the_perfect_film": "In2Zn", "atoms_within_4_Å_of_the_defect_or_described_below,_by_their_numbers_in_this_cell,_xyz_in_Å": "the vacant site: -2.58 -0.71 -0.24; H 167: 0.00 0.00 0.00; H 168: -2.59 -1.48 -0.05; Ga 25: -0.35 0.86 -1.22; In 23: -2.44 -1.86 -1.81; In 0: -3.78 -1.24 1.44; O 147: -2.01 0.37 -1.96; Zn 56: -2.83 1.43 -0.11; O 107: 1.80 -1.34 -0.02; O 83: -2.46 0.79 1.70; Ga 41: 2.05 -0.57 1.60; O 72: -1.08 2.43 -0.38; O 142: -5.23 -2.28 0.27; O 115: -2.18 -1.78 2.70; Ga 45: 0.68 -2.72 -0.51; Zn 48: -1.06 -0.19 2.66; O 86: -0.47 -2.40 -1.89; O 155: -3.49 -4.19 -0.92; O 102: 0.79 -0.23 2.93; O 159: 0.63 1.75 -2.46; O 87: -5.26 0.26 0.97; O 139: -4.38 2.06 -1.02; Zn 66: 0.19 3.37 0.69; Ga 28: -4.85 -4.08 0.31; O 150: 3.12 0.88 1.33; Zn 49: -1.03 -3.25 2.57; O 96: -3.57 -2.33 -3.39; O 109: 0.20 -3.64 0.98; Ga 44: -6.29 -0.80 -0.27; O 85: -5.91 -0.96 -2.05; O 111: 3.50 0.18 -1.64; O 80: -4.54 -4.11 2.15", "nuclei": [{"nucleus": "²H of atom 167", "is": "an H on metal", "neighbours_(and_how_many_O_each_metal_has)": "Ga at 1.53 Å (3 O); nearest O at 2.24 and 2.69 Å", "C_Q_MHz": {"r²SCAN": 0.085, "LAK": 0.089, "HSE06": 0.086}, "η": {"r²SCAN": 0.07, "LAK": 0.06, "HSE06": 0.07}}, {"nucleus": "²H of atom 168", "is": "an H on metal", "neighbours_(and_how_many_O_each_metal_has)": "In at 1.81 Å (3 O), In at 1.92 Å (5 O); nearest O at 2.71 and 2.78 Å", "C_Q_MHz": {"r²SCAN": 0.074, "LAK": 0.077, "HSE06": 0.076}, "η": {"r²SCAN": 0.1, "LAK": 0.1, "HSE06": 0.1}}, {"nucleus": "¹⁷O of atom 107", "is": "the most changed O within 4 Å", "neighbours_(and_how_many_O_each_metal_has)": "Ga at 1.81 Å (4 O), Ga at 1.84 Å (4 O), In at 2.21 Å (6 O); H at 2.24 Å", "from_the_defect_Å": 2.24, "in_the_perfect_film": "Ga at 1.90 Å (4 O), Ga at 1.91 Å (4 O), Ga at 1.92 Å (4 O)", "moved_from_there_Å": 1.48, "in_the_perfect_film_in_r²SCAN": {"C_Q_MHz": 6.29, "η": 0.48}, "C_Q_MHz": {"r²SCAN": 5.23, "LAK": 4.97, "HSE06": 5.38}, "η": {"r²SCAN": 0.49, "LAK": 0.5, "HSE06": 0.49}}, {"nucleus": "⁷¹Ga of atom 25", "is": "the nearest metal to an H on metal", "neighbours": "O at 1.81, 1.88 and 1.93 Å; H at 1.53 Å; nearest metal Zn at 2.77 Å", "from_the_defect_Å": 1.53, "in_the_perfect_film": "O at 1.79, 1.83, 1.90 and 1.91 Å; nearest metal Zn at 2.98 Å", "moved_from_there_Å": 0.24, "in_the_perfect_film_in_r²SCAN": {"C_Q_MHz": -12.2, "η": 1.0}, "C_Q_MHz": {"r²SCAN": -32.6, "LAK": -32.5, "HSE06": -33.7}, "η": {"r²SCAN": 0.78, "LAK": 0.78, "HSE06": 0.78}}, {"nucleus": "¹¹⁵In of atom 23", "is": "the nearest metal to an H on metal", "neighbours": "O at 2.00, 2.05 and 2.27 Å; H at 1.81 Å; nearest metal Zn at 3.25 Å", "from_the_defect_Å": 1.81, "in_the_perfect_film": "O at 2.01, 2.03, 2.06 and 2.12 Å; nearest metal Ga at 3.32 Å", "moved_from_there_Å": 0.5, "in_the_perfect_film_in_r²SCAN": {"C_Q_MHz": -297, "η": 0.86}, "C_Q_MHz": {"r²SCAN": -355, "LAK": -350, "HSE06": -374}, "η": {"r²SCAN": 0.92, "LAK": 0.93, "HSE06": 0.91}}], "other_atoms_within_4_Å": {"columns": "the atom (and its neighbours), its distance from the defect in Å, C_Q in MHz in the perfect film in r²SCAN, the same here in r²SCAN, LAK and HSE06, and η here in r²SCAN", "rows": ["In 0 (5 O and 1 H, was 6 O) 1.92 316 227 227 236 0.66", "O 147 (In2GaZn, was In2Ga) 2.10 5.61 2.05 1.86 2.25 0.31", "Zn 56 (4 O) 2.16 -19.6 30.2 30.9 30.6 0.92", "O 83 (In2Zn2) 2.46 3.48 -4.08 -3.89 -4.26 0.73", "Ga 41 (4 O) 2.66 -15.1 20.9 21.0 21.7 0.14", "O 72 (GaZn3) 2.69 3.22 2.65 2.55 2.69 0.63", "O 142 (InGa2) 2.78 5.08 5.28 4.95 5.50 0.36", "O 115 (In2Zn2) 2.80 -2.40 -2.68 -2.53 -2.76 0.66", "Ga 45 (4 O) 2.85 -16.4 23.2 23.3 24.1 0.42", "Zn 48 (4 O) 2.87 32.6 29.1 29.6 30.0 0.94", "O 86 (In2Ga) 2.96 4.29 5.12 4.67 5.40 0.34", "O 155 (InGa, was InGaZn) 2.99 4.56 5.15 4.75 5.47 0.37", "O 102 (InGaZn2) 3.04 -1.98 2.94 2.72 3.05 0.87", "O 159 (InGaZn) 3.08 4.48 -3.21 -3.00 -3.36 0.71", "O 87 (In3Ga) 3.10 -2.47 1.90 1.87 1.89 0.89", "O 139 (In3Zn) 3.40 -2.74 -2.64 -2.55 -2.64 0.34", "Zn 66 (4 O) 3.44 -31.6 35.9 36.4 36.7 0.82", "Ga 28 (4 O) 3.46 9.8 16.3 16.1 16.8 0.52", "O 150 (InGa2) 3.50 5.38 5.06 4.65 5.31 0.85", "Zn 49 (4 O) 3.52 -26.6 -23.0 -23.2 -24.1 0.78", "O 96 (In2Zn) 3.58 4.86 4.75 4.44 -4.95 0.96", "O 109 (GaZn3) 3.68 -3.18 3.14 3.00 -3.27 0.97", "Ga 44 (5 O, was 4 O) 3.71 19.1 -17.1 -17.2 -17.9 0.84", "O 85 (InGaZn) 3.80 4.94 4.52 4.19 4.76 0.46", "O 111 (In2Ga) 3.87 5.97 6.30 5.86 6.53 0.12", "O 80 (Ga2Zn) 3.94 4.71 -4.69 -4.50 -4.86 0.94"]}, "run_times": ["r²SCAN ground state, with core levels and field gradients, in VASP, 2 runs (168 to 169 atoms): 434 to 777 s each on 16 vCPUs (AMD EPYC).", "LAK ground state, with core levels and field gradients, in VASP (169 atoms): 574 s on 16 vCPUs (Intel Xeon).", "HSE06 ground state, with core levels and field gradients, in VASP (169 atoms): 3,950 s on 16 vCPUs (AMD EPYC)."]}